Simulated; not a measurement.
{"formula": "Ba2RhZn", "space_group": "R3m", "property": "magnetic ground state among collinear orders", "method": {"name": "r²SCAN+rVV10", "program": "dft", "known_error": "On metals with no moment on V to Ni or in an f shell in our tests, it told rightly whether a magnet has a net moment or is an antiferromagnet in 4 of 7, gave moments to 7 of 18 that have no magnetic order, and made weak magnets' moments several times too large. Its competing phases and elements may have used any of our builds. Put on one zero, their energies agreed within 0.13 meV per atom in nine of ten, but about one magnetic run in fifty ended in another state."}, "notes": ["The moments are spins alone, and a site's is that within a sphere whose radius is about 0.4 of its atom's shortest bond.", "A label such as Ba1 counts that element's sites, in the structure's order."], "caution": "Some of these results are doubtful; see the notes after them.", "values": {"magnetic_order": "ferromagnetic", "kind_of_order_is_decided_in_this_method": false, "net_moment_μB_per_formula_unit": 0.59, "magnetisation_T": 0.049, "site_moments_μB": {"Ba1": 0.04, "Ba2": 0.04, "Rh": 0.05}, "spin_polarisation_at_fermi_level_percent": -10, "list_of_orders": [{"order": "parallel spins", "energy_meV_per_magnetic_atom": 0}, {"order": "no moments", "energy_meV_per_magnetic_atom": 13.3}]}, "structure": {"cell": {"a": 4.426, "c": 25.045}, "sites": [["Ba", "3a", 0, 0, 0], ["Ba", "3a", 0, 0, 0.1677], ["Rh", "3a", 0, 0, 0.4167], ["Zn", "3a", 0, 0, 0.7506]], "relaxed_in": "r²SCAN+rVV10", "starting_structure": "a calculated one from the Alexandria database"}, "ground_state": {"method": "r²SCAN+rVV10", "program": "dft", "energy_above_hull_meV_per_atom": 0}, "notes_on_the_results": {"notes": ["By their coarse meshes of k-points, the list's energies can be several meV off.", "The polarisation is averaged over about 0.1 eV, and is negative since it favours the minority spin.", "The magnetic order is undecided, since no order with opposed spins was tried. The values are for parallel spins. DFT often gives a metal weak moments that the real one lacks, so this one's may not be real.", "This is the lowest state found from two collinear starts. The list's distances and energies, per Rh, are from rougher runs with fewer k-points, on the structure relaxed from parallel spins. With the two compared states relaxed and with the full k-points, the best other state lies 6.2 meV per Rh higher. Most of the moment lies outside the spheres of the atoms that count as magnetic, so these energies aren't couplings between those atoms' spins."]}}